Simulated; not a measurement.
{"material": "amorphous SiO₂/largely crystalline HfO₂ with an oxide layer of Ba, at 10.9×10¹⁴ cations/cm²", "family": "thinner and thicker dipole layers between amorphous silica and largely crystalline hafnia", "design": {"dopant": "Ba", "codopant": null, "share": 50, "cations": 12}, "added_cations_1e14_per_cm2": {"Ba": 10.88}, "method": "Learned potentials made this structure. NEP89 quenched the two films, and PET-MAD relaxed them, and then, with every mass set to 25 u, melted the middle of the stack at 5000 K, held it at 3200 K for 4.5 ps, cooled it to 1400 K in 9 ps and then to 100 K, and relaxed it. r²SCAN at 500 eV (PAW, Γ point, dipole correction) then relaxed it for up to 12 steps, towards 0.12 eV/Å. Atoms tagged 0 stayed where the potentials put them, and those tagged 2 moved as one body. The undoped stacks' and crystalline oxides' values were calculated beforehand in the DFT code, with the same PAW files. A threshold shift is the vacuum step of a blank, which is the same stack with a layer of HfO₂, less this stack's. The blank's layer has as many cations as this one. What HSE06 adds to the blank is taken from a blank with eight. No cell was tested for whether bonds still join the silica to the hafnia.", "check_against_measurements": "At this dose the method failed its check. With La, Al and Y, mean shifts from the blank were 0.37 V off, where predicting no shift gives 0.29, though the three came out in the measured order. From the stack with no layer, which wasn't the check's zero, they were 0.20 V off. The measured values were interpolated or scaled from other doses, and the other elements and quantities are unchecked at this one. No measured shift was compared for Ba.", "limits": "There is no silicon channel, gate metal or fixed charge, and the layer was put at the interface by hand. The potentials have no explicit long-range electrostatics. PET-MAD's energies favour large dipoles more than r²SCAN's do, so it probably exaggerates differences between layers. The slab's free faces can set its gap. The melt's height is fixed by an assumed volume for each oxide, which the added thickness mostly repeats.", "note": "This is one small glass. Its step scatters from glass to glass by 0.6 to 1.2 V, depending on the layer, so only the mean of many is a prediction. A state's shares are as the DFT code divides it among the atoms, and another division would give other shares.", "zero_of_the_shifts": "The blank only adds HfO₂ to HfO₂, which should shift nothing, yet its vacuum step lies 0.41 ± 0.05 V from that of the stack with no layer, for an unknown cause. So the zero of these shifts is unsure by about that much, and those from the blank were mostly more negative than the measured ones.", "threshold_shift_of_all_cells_V": {"mean": -1.905, "standard_error": 0.092, "cells": 128, "mean_from_the_stack_with_no_layer": -1.495}, "r2SCAN": {"vacuum_step_hafnia_less_silica_eV": -0.695, "slab_gap_eV": 3.458, "highest_filled_state_shares": {"O": 0.9, "Si": 0.0, "Hf": 0.01, "Ba": 0.09}, "lowest_empty_state_shares": {"O": 0.4, "Si": 0.0, "Hf": 0.6, "Ba": 0.01}, "threshold_shift_V": -1.048, "largest_force_left_eV_per_angstrom": 0.084, "dopants": {"Ba": {"effective_coordination_number": 5.29, "oxygen_bond_angstrom": 2.66, "share_of_its_oxygens_on_Si": 0.39, "share_of_its_oxygens_on_Hf": 0.58}}, "Si_O_Si_bridges": 44, "oxygens_on_one_Si": 8, "O_O_bonds": 0}, "structure_from_the_learned_potentials": {"cell_angstrom": [10.5, 10.5, 31.0], "elements": "O O O O Si O O Si Si Si O O Si O O O O Si Si O O O O O Si Si O Si O O O O O Si Si Si O Si Si Si Si O O O O O O Si O O O O O O O O O O Si Si Si O O Si O O Si O O O Si O O O O O Hf O O Hf O O O O Hf O O O O O O O Hf O Hf O Hf O O Hf O O Hf Hf Hf Hf O Hf Hf O O Hf O O Hf O O O O O O Hf Hf O Hf O O O O O Hf Hf Hf O O Hf O Hf O O Hf O O O O Ba O Ba O O Ba O Ba Ba O Ba O O Ba O O Ba Ba Ba Ba O Ba O", "tags": "101101000001100010010001011001010111111110001101100101011110111010010001211112222122122111112211122211121112211212122121211121121212222212211222111111111111111111111111", "positions_angstrom": [[4.42, 6.783, 11.999], [8.428, 9.501, 7.284], [1.258, 2.544, 9.456], [2.083, 6.215, 12.988], [6.46, 1.243, 5.807], [3.108, 4.683, 11.173], [7.334, 5.438, 5.524], [0.918, 10.482, 6.322], [5.293, 10.36, 8.052], [8.407, 6.592, 5.983], [3.147, 2.494, 5.89], [9.376, 5.466, 12.919], [8.449, 9.226, 10.647], [2.041, 4.934, 5.861], [6.105, 4.55, 7.774], [6.341, 0.931, 7.4], [5.232, 10.401, 9.656], [0.314, 2.493, 8.134], [7.405, 8.448, 7.979], [1.516, 0.012, 9.87], [0.814, 1.424, 7.044], [8.409, 8.034, 5.152], [5.873, 8.886, 7.591], [5.153, 5.458, 9.774], [0.693, 5.272, 6.728], [5.849, 10.44, 11.171], [5.456, 1.382, 11.856], [3.574, 0.929, 5.936], [9.287, 2.164, 8.527], [4.973, 2.91, 9.826], [3.861, 0.274, 7.411], [2.002, 1.411, 11.957], [2.281, 0.068, 5.424], [0.55, 9.48, 9.112], [3.692, 6.413, 13.466], [1.682, 5.085, 11.845], [6.28, 3.565, 14.833], [1.441, 6.656, 9.454], [8.954, 2.396, 10.166], [5.887, 4.625, 13.725], [1.127, 1.406, 10.661], [7.872, 6.982, 7.475], [10.147, 10.115, 5.373], [5.003, 0.852, 5.137], [5.309, 9.34, 12.157], [3.022, 6.892, 9.721], [0.218, 3.897, 7.393], [5.968, 2.711, 11.117], [9.995, 1.429, 10.971], [9.927, 5.966, 5.957], [1.153, 6.205, 7.956], [7.475, 10.436, 11.097], [7.592, 0.254, 5.147], [3.8, 7.638, 14.455], [3.555, 4.084, 7.901], [7.354, 2.396, 10.332], [4.26, 4.962, 13.902], [6.056, 3.955, 12.144], [9.717, 3.963, 12.536], [6.264, 4.364, 6.142], [3.953, 5.992, 10.685], [0.742, 8.04, 9.761], [0.833, 5.695, 10.601], [4.898, 4.13, 8.815], [9.266, 3.84, 10.898], [6.743, 2.852, 5.693], [3.355, 4.049, 6.275], [0.892, 3.855, 12.458], [0.94, 9.397, 7.526], [4.732, 4.597, 5.587], [8.635, 9.6, 5.674], [7.506, 8.332, 9.589], [4.539, 9.317, 24.047], [0.215, 9.631, 14.995], [2.903, 5.927, 19.958], [3.197, 4.058, 22.223], [9.438, 10.198, 16.36], [7.308, 0.57, 25.807], [2.01, 9.315, 23.841], [0.768, 2.317, 25.429], [7.308, 7.573, 25.819], [8.124, 9.528, 20.008], [7.308, 4.066, 25.813], [4.865, 4.071, 25.856], [4.293, 0.351, 20.291], [4.864, 7.565, 25.858], [4.543, 2.319, 24.042], [8.395, 0.569, 22.186], [0.249, 10.08, 21.321], [8.579, 3.997, 22.22], [0.759, 4.25, 21.532], [5.901, 0.918, 21.388], [6.013, 2.318, 25.436], [9.786, 9.316, 24.05], [2.058, 2.46, 21.671], [0.082, 4.341, 18.528], [7.19, 2.391, 21.766], [4.866, 0.57, 25.858], [7.259, 5.826, 23.858], [6.012, 9.317, 25.439], [3.306, 7.524, 22.192], [0.799, 7.373, 21.414], [9.536, 0.514, 20.154], [0.763, 5.818, 25.432], [9.739, 3.879, 20.285], [1.819, 9.092, 21.766], [2.966, 0.538, 22.144], [3.425, 7.567, 24.327], [6.007, 5.818, 25.439], [6.128, 3.964, 21.377], [10.168, 10.283, 18.4], [8.672, 7.569, 24.34], [0.52, 4.54, 15.564], [7.258, 9.319, 23.854], [7.292, 5.711, 21.608], [4.542, 5.819, 24.039], [10.12, 4.071, 25.86], [7.995, 7.617, 22.163], [2.061, 7.57, 25.805], [5.437, 9.08, 20.692], [9.788, 5.821, 24.046], [2.015, 5.823, 21.732], [7.139, 9.424, 21.711], [4.689, 0.448, 18.378], [3.428, 4.068, 24.324], [8.583, 5.533, 20.097], [3.289, 2.17, 20.134], [2.015, 2.32, 23.841], [3.229, 0.383, 15.115], [2.061, 4.064, 25.798], [4.22, 7.513, 20.067], [3.43, 0.568, 24.324], [8.676, 4.069, 24.339], [10.121, 0.569, 25.858], [9.79, 2.321, 24.046], [0.766, 9.315, 25.431], [4.588, 7.56, 18.18], [8.678, 0.569, 24.336], [2.061, 0.565, 25.795], [5.809, 6.413, 20.518], [1.442, 4.931, 17.185], [2.012, 5.824, 23.845], [10.119, 7.566, 25.863], [7.263, 2.323, 23.852], [6.674, 6.02, 13.674], [7.704, 6.029, 11.087], [8.859, 8.213, 16.757], [2.939, 8.76, 16.642], [2.987, 3.7, 17.293], [8.367, 2.318, 20.054], [10.034, 7.537, 19.012], [1.326, 6.883, 17.104], [6.65, 8.996, 17.963], [10.344, 7.056, 14.748], [9.245, 2.809, 13.5], [1.21, 2.003, 14.401], [10.152, 1.608, 16.418], [0.49, 2.054, 20.339], [6.909, 8.55, 13.948], [2.881, 9.273, 20.029], [9.547, 9.805, 9.599], [5.184, 1.553, 15.906], [4.692, 4.211, 19.238], [8.669, 3.497, 15.871], [2.866, 9.687, 12.855], [7.484, 0.041, 15.901], [1.74, 1.531, 17.998], [8.753, 8.305, 11.897]]}, "structure_after_r2SCAN": {"cell_angstrom": [10.5, 10.5, 31.0], "elements": "O O O O Si O O Si Si Si O O Si O O O O Si Si O O O O O Si Si O Si O O O O O Si Si Si O Si Si Si Si O O O O O O Si O O O O O O O O O O Si Si Si O O Si O O Si O O O Si O O O O O Hf O O Hf O O O O Hf O O O O O O O Hf O Hf O Hf O O Hf O O Hf Hf Hf Hf O Hf Hf O O Hf O O Hf O O O O O O Hf Hf O Hf O O O O O Hf Hf Hf O O Hf O Hf O O Hf O O O O Ba O Ba O O Ba O Ba Ba O Ba O O Ba O O Ba Ba Ba Ba O Ba O", "tags": "101101000001100010010001011001010111111110001101100101011110111010010001211112222122122111112211122211121112211212122121211121121212222212211222111111111111111111111111", "positions_angstrom": [[4.417, 6.7, 12.001], [8.428, 9.501, 7.284], [1.263, 2.52, 9.455], [2.086, 6.074, 12.959], [6.46, 1.243, 5.807], [3.081, 4.644, 11.066], [7.334, 5.438, 5.524], [0.918, 10.482, 6.322], [5.293, 10.36, 8.052], [8.407, 6.592, 5.983], [3.147, 2.494, 5.89], [9.33, 5.305, 12.912], [8.407, 9.169, 10.666], [2.041, 4.934, 5.861], [6.105, 4.55, 7.774], [6.341, 0.931, 7.4], [5.229, 10.386, 9.653], [0.314, 2.493, 8.134], [7.405, 8.448, 7.979], [1.483, -0.024, 9.834], [0.814, 1.424, 7.044], [8.409, 8.034, 5.152], [5.873, 8.886, 7.591], [5.126, 5.475, 9.742], [0.693, 5.272, 6.728], [5.708, 10.37, 11.221], [5.408, 1.35, 11.86], [3.574, 0.929, 5.936], [9.287, 2.164, 8.527], [5.034, 2.892, 9.789], [3.861, 0.274, 7.411], [2.04, 1.317, 11.939], [2.281, 0.068, 5.424], [0.477, 9.475, 9.101], [3.7, 6.262, 13.446], [1.662, 5.006, 11.772], [6.303, 3.418, 14.774], [1.401, 6.665, 9.456], [8.956, 2.308, 10.158], [5.907, 4.5, 13.684], [1.152, 1.363, 10.651], [7.872, 6.982, 7.475], [10.147, 10.115, 5.373], [5.003, 0.852, 5.137], [5.037, 9.325, 12.184], [2.973, 6.929, 9.758], [0.218, 3.897, 7.393], [5.996, 2.62, 11.088], [10.023, 1.38, 10.964], [9.927, 5.966, 5.957], [1.153, 6.205, 7.956], [7.346, 10.238, 11.268], [7.592, 0.254, 5.147], [3.763, 7.456, 14.47], [3.555, 4.084, 7.901], [7.367, 2.186, 10.336], [4.262, 4.792, 13.826], [6.118, 3.877, 12.091], [9.705, 3.825, 12.498], [6.264, 4.364, 6.142], [3.924, 5.984, 10.66], [0.635, 8.019, 9.727], [0.789, 5.675, 10.577], [4.898, 4.13, 8.815], [9.218, 3.758, 10.872], [6.743, 2.852, 5.693], [3.355, 4.049, 6.275], [0.878, 3.761, 12.353], [0.94, 9.397, 7.526], [4.732, 4.597, 5.587], [8.635, 9.6, 5.674], [7.48, 8.303, 9.581], [4.483, 8.624, 23.789], [0.319, 9.226, 14.884], [2.868, 5.227, 19.626], [3.172, 3.386, 21.964], [9.463, 9.844, 16.154], [7.252, -0.123, 25.548], [1.954, 8.622, 23.582], [0.712, 1.624, 25.171], [7.252, 6.88, 25.56], [8.059, 8.915, 19.726], [7.252, 3.372, 25.554], [4.809, 3.378, 25.597], [4.232, -0.309, 20.069], [4.808, 6.872, 25.6], [4.487, 1.626, 23.784], [8.365, -0.103, 21.927], [0.194, 9.326, 20.997], [8.542, 3.324, 21.967], [0.724, 3.597, 21.348], [5.86, 0.236, 21.151], [5.957, 1.624, 25.177], [9.73, 8.623, 23.791], [2.007, 1.804, 21.449], [0.18, 3.795, 18.445], [7.146, 1.711, 21.52], [4.81, -0.124, 25.6], [7.203, 5.132, 23.599], [5.956, 8.624, 25.18], [3.27, 6.832, 21.92], [0.778, 6.671, 21.138], [9.495, -0.104, 19.923], [0.707, 5.124, 25.173], [9.702, 3.237, 20.103], [1.784, 8.399, 21.502], [2.915, -0.156, 21.891], [3.369, 6.874, 24.068], [5.951, 5.125, 25.18], [6.068, 3.285, 21.216], [10.156, 9.806, 18.15], [8.616, 6.876, 24.082], [0.573, 4.249, 15.613], [7.202, 8.626, 23.595], [7.218, 5.036, 21.352], [4.486, 5.126, 23.78], [10.064, 3.378, 25.602], [7.941, 6.941, 21.871], [2.005, 6.877, 25.546], [5.394, 8.408, 20.422], [9.732, 5.128, 23.787], [2.018, 5.141, 21.452], [7.09, 8.759, 21.437], [4.631, -0.097, 18.164], [3.372, 3.375, 24.065], [8.474, 4.831, 19.82], [3.231, 1.517, 19.924], [1.959, 1.627, 23.582], [3.132, 0.178, 15.126], [2.005, 3.371, 25.54], [4.19, 6.85, 19.754], [3.374, -0.126, 24.066], [8.62, 3.376, 24.08], [10.065, -0.124, 25.6], [9.734, 1.628, 23.788], [0.71, 8.622, 25.172], [4.569, 7.012, 17.895], [8.622, -0.125, 24.077], [2.005, -0.128, 25.536], [5.739, 5.706, 20.239], [1.549, 4.573, 17.231], [1.956, 5.131, 23.587], [10.063, 6.872, 25.604], [7.207, 1.63, 23.593], [6.641, 5.918, 13.624], [7.718, 5.949, 11.064], [8.799, 7.869, 16.508], [2.83, 8.469, 16.661], [3.025, 3.238, 17.074], [8.307, 1.684, 19.796], [9.863, 7.002, 18.894], [1.3, 6.519, 17.182], [6.578, 8.548, 17.641], [10.368, 6.69, 14.785], [9.309, 2.64, 13.451], [1.375, 2.04, 14.365], [10.173, 1.239, 16.224], [0.42, 1.409, 20.172], [6.896, 8.454, 13.789], [2.849, 8.604, 19.764], [9.474, 9.822, 9.613], [5.164, 1.281, 15.712], [4.719, 3.497, 19.044], [8.686, 3.139, 15.835], [2.533, 9.441, 12.961], [7.501, -0.232, 15.708], [1.714, 1.101, 17.763], [8.817, 8.195, 11.84]]}, "run_times": ["melt and quench of 2 cells with the learned potential PET-MAD, 64 runs (168 atoms): 2,013 to 5,289 s each on 4 vCPUs (AMD EPYC, Intel Xeon).", "r²SCAN relaxation, 127 runs (168 atoms): 137 to 1,746 s each on 16 vCPUs (AMD EPYC, Intel Xeon).", "HSE06 single point, 4 runs (168 atoms): 495 to 1,125 s each on 16 vCPUs (AMD EPYC, Intel Xeon).", "r²SCAN relaxation (168 atoms): 643 s on 16 vCPUs (AMD EPYC)."]}